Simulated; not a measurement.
{"formula": "K3La(PO4)2", "space_group": "P2_1/m", "property": "electronic permittivity and Born charges", "method": {"name": "HSE06 perturbation theory, with the ions held, on the structure from r²SCAN", "program": "dft", "known_error": "In our tests of HSE06 on 19 crystals without moments, the electronic permittivity was typically 2% from the measured one, and at worst 35% too low."}, "notes": ["The indices and the reflectance, at normal incidence, hold well below the gap and above the vibrations, and the polarisability is by Clausius and Mossotti's relation. A single permittivity is a mean over directions, and the single index and the reflectance follow from the mean electronic permittivity. The principal indices are listed lowest first, and the birefringence is their spread.", "Tensors have x along a and y in the plane of a and b, and a Born tensor is that of the atom at its site's listed position, with a row for each direction of the field. An element's sites are numbered in the structure's order.", "The remaining notes are on the crystal's structure and ground state.", "The gap in r²SCAN is typically 20 to 30% too narrow, by our tests."], "caution": "Some of these results are doubtful; see the notes after them.", "structure": {"cell": {"a": 7.483, "b": 5.66, "c": 9.66, "beta": 90.86}, "sites": [["K", "2e", 0.0095, 0.25, 0.1898], ["K", "2e", 0.3003, 0.25, 0.9165], ["K", "2e", 0.8614, 0.25, 0.5956], ["La", "2e", 0.5081, 0.25, 0.2931], ["P", "2e", 0.2971, 0.25, 0.5749], ["P", "2e", 0.7394, 0.25, 0.9153], ["O", "2e", 0.2149, 0.25, 0.4268], ["O", "2e", 0.5027, 0.25, 0.5609], ["O", "2e", 0.6827, 0.25, 0.0689], ["O", "2e", 0.9419, 0.25, 0.9013], ["O", "4f", 0.2376, 0.0268, 0.6536], ["O", "4f", 0.3403, 0.5275, 0.1566]], "relaxed_in": "r²SCAN", "starting_structure": "a calculated one from the Materials Project"}, "values": {"electronic_permittivity": 2.66, "refractive_index": 1.63, "principal_refractive_indices": [1.605, 1.639, 1.644], "birefringence": 0.04, "reflectance_below_the_gap": 0.057, "electronic_polarisability_Å3_per_formula_unit": 17.4, "electronic_permittivity_tensor": [[2.58, 0, 0.01], [0, 2.69, 0], [0.01, 0, 2.7]], "born_charges_e": [{"site": "K1", "mean": 1.25, "tensor": [[1.36, 0, 0.07], [0, 1.17, 0], [0.06, 0, 1.2]]}, {"site": "K2", "mean": 1.19, "tensor": [[1.19, 0, 0.01], [0, 1.19, 0], [0.03, 0, 1.2]]}, {"site": "K3", "mean": 1.22, "tensor": [[1.36, 0, 0.04], [0, 1.15, 0], [0.02, 0, 1.15]]}, {"site": "La", "mean": 4.09, "tensor": [[3.49, 0, 0.09], [0, 4.26, 0], [0.14, 0, 4.5]]}, {"site": "P1", "mean": 3.11, "tensor": [[2.56, 0, -0.02], [0, 3.48, 0], [-0.28, 0, 3.29]]}, {"site": "P2", "mean": 3.61, "tensor": [[3.37, 0, -0.02], [0, 3.74, 0], [0.1, 0, 3.71]]}, {"site": "O1", "mean": -1.7, "tensor": [[-1.58, 0, -0.17], [0, -1.24, 0], [-0.03, 0, -2.29]]}, {"site": "O2", "mean": -1.68, "tensor": [[-1.85, 0, 0.14], [0, -1.45, 0], [0.23, 0, -1.74]]}, {"site": "O3", "mean": -1.92, "tensor": [[-1.48, 0, 0.55], [0, -1.34, 0], [0.63, 0, -2.93]]}, {"site": "O4", "mean": -1.68, "tensor": [[-2.39, 0, 0.05], [0, -1.31, 0], [-0.01, 0, -1.36]]}, {"site": "O5", "mean": -1.77, "tensor": [[-1.46, 0.04, 0.06], [0.08, -2.3, 0.56], [0.05, 0.58, -1.54]]}, {"site": "O6", "mean": -1.97, "tensor": [[-1.55, 0.56, -0.42], [0.74, -2.54, 0.84], [-0.49, 0.77, -1.83]]}]}, "ground_state": {"method": "r²SCAN", "program": "dft", "energy_above_hull_meV_per_atom": 0, "magnetic_order": "none"}, "notes_on_the_results": {"notes": ["The structure's stability wasn't tested in HSE06. In r²SCAN a vibration at Γ is imaginary, at 52i cm⁻¹."]}, "run_times": {"this_property": ["HSE06 single point (28 atoms, 8 k-points): 24 s on 16 vCPUs (Intel Xeon).", "HSE06 DFPT permittivity and Born charges with their ground state (28 atoms, 8 k-points, further k-points of its own for the field's response): 2.2 min on 16 vCPUs (Intel Xeon).", "Together these used 41 vCPU-minutes."]}}